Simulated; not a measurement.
{"formula": "V5MoAl2", "space_group": "I4/mmm", "property": "plasma frequency and Fermi velocity", "method": {"name": "r²SCAN", "program": "The DFT code and BoltzTraP2 26.3.1", "known_error": "In our tests on 28 metals, its plasma frequencies missed the measured ones by 13% in the median and were mostly too high, most of all in the magnets Fe and FeSn, at 1.7 and 2.6 times the measured."}, "notes": ["BoltzTraP2 interpolated the bands from 180 irreducible k-points. The sums over the Fermi surface are at 300 K, without spin–orbit coupling. The plasma frequency is Drude's, unscreened. All electrons are taken to have one mean free path λ, which isn't calculated. Correlations that make electrons heavier are left out.", "These are the figures of the magnetic order that is given, and can change much with that order.", "The remaining notes are on the crystal's structure and ground state.", "r²SCAN can give a metal moments that are too large, or that the real one lacks, and can choose the wrong order."], "values": {"plasma_frequency_eV": 2.63, "rms_fermi_velocity_1e5_m_per_s": 2.56, "resistivity_times_mean_free_path_1e-16_ohm_m2": 19.5, "lowest_plasma_frequency_eV": 1.98, "highest_plasma_frequency_eV": 2.91, "resistivity_times_mean_free_path_along_best_axis_1e-16_ohm_m2": 16.7, "resistivity_times_mean_free_path_along_worst_axis_1e-16_ohm_m2": 29.6}, "structure": {"cell": {"a": 4.394, "c": 11.832}, "sites": [["V", "2a", 0, 0, 0], ["V", "8g", 0, 0.5, 0.1171], ["Mo", "2b", 0, 0, 0.5], ["Al", "4e", 0, 0, 0.2494]], "relaxed_in": "r²SCAN", "starting_structure": "a calculated one from the Alexandria database"}, "ground_state": {"method": "r²SCAN", "program": "dft", "energy_above_hull_meV_per_atom": 64, "magnetic_order": "antiferromagnetic"}, "notes_on_the_results": {"notes": ["The plasma frequency is 2.91 eV in the ab plane and 1.98 along c, with a root mean square of 2.63. On their own k-mesh, these sums have 0.58 states per eV and atom at the Fermi level.", "The resistivity times λ is 16.7 × 10⁻¹⁶ Ω m² in the ab plane and 29.6 along c, with a harmonic mean of 19.5."]}, "run_times": {"this_property": ["r²SCAN single point with band energies, 3 runs (8 atoms, 864 k-points, spin-polarised): from 15 s (bands at 87 k-points) to 27 s (bands at 320 k-points) on 16 vCPUs, summing to 60 s.", "BoltzTraP2, band interpolation and Boltzmann transport, 2 runs (8 atoms, 16 bands): 5 s (87 irreducible k-points) and 5 s (180 irreducible k-points) on 4 vCPUs (AMD EPYC).", "Together these used 17 vCPU-minutes."]}}